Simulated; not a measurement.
{"formula": "GdC2", "space_group": "I4/mmm", "property": "relaxed structure and ground state", "method": {"name": "BLYP", "program": "dft", "in_general": "The crystal is relaxed with density functional theory in a plane-wave PAW code, using BLYP, a GGA functional, with spin. DFT starts from a learned potential's guess (PET-MAD or PET-OMat) where that lies near the starting structure, and from the starting structure too where the guess goes far. A few collinear magnetic orders are tried wherever a moment survives, and the relaxation keeps the starting symmetry unless such an order lowers it. All this is at 0 K, for perfectly ordered crystals, without zero-point energy, spin–orbit coupling, a Hubbard U or long-range dispersion forces."}, "values": {"volume_Å3_per_atom": 15.39, "density_g_per_cm3": 6.52, "formation_energy_eV_per_atom": -0.296, "band_gap_eV": 0.0, "magnetic_order": "antiferromagnetic", "net_spin_moment_μB_per_formula_unit": 0.0, "largest_atomic_spin_moment_μB": 6.79}, "structure": {"cell": {"a": 3.82, "c": 6.327}, "sites": [["Gd", "2a", 0, 0, 0], ["C", "4e", 0, 0, 0.3979]], "relaxed_in": "BLYP", "starting_structure": "a calculated one from the Materials Project", "before_relaxation": {"space_group": "I4/mmm", "cell": {"a": 3.723, "c": 6.265}, "sites": [["Gd", "2a", 0, 0, 0], ["C", "4e", 0, 0, 0.3968]]}}, "notes_on_the_results": {"notes": ["Relaxed GdC₂: space group I4/mmm, 3 atoms in the primitive cell, 15.39 Å³ per atom, 6.52 g/cm³", "Neighbours: Gd has 10 C (2 at 2.52 and 8 at 2.78 Å) and 4 Gd at 3.82 Å. C has 1 C at 1.29 Å and 5 Gd (1 at 2.52 and 4 at 2.78 Å).", "Formation energy: −0.296 eV per atom, from hcp Gd (space group P6_3/mmc, antiferromagnetic in BLYP, unlike the real metal) and graphite (space group P6_3/mmc).", "Magnetism: antiferromagnetic, with no net moment. Spins are parallel out to 3.82 Å, and opposed in all of the Gd–Gd pairs at 4.16 Å and in none at 5.40 Å. The spins form alternating (001) layers, 3.2 Å apart. The moments within atomic spheres, whose radii are about 0.4 of each atom's shortest bond and so grow with it, are Gd ±6.79 μB.", "This is the lowest state found from eight collinear starts. On the structure relaxed from parallel spins, rougher runs with fewer k-points give the states these energies in meV per Gd, by the share of Gd–Gd pairs that are opposed: this order (none at 3.82 Å, all at 4.16 Å and none at 6.33 Å), −9.8; half at 3.82 Å, half at 4.16 Å and all at 6.33 Å, −5.6; none at 3.82 Å, half at 4.16 Å and all at 6.33 Å, −0.4; parallel, 0; all at 3.82 Å, half at 4.16 Å and none at 6.33 Å, +4.0. With the full k-points, and relaxed only where that promised a gain, this state lies 11.9 meV per Gd below parallel spins. Relaxing this order promised next to no gain, so its structure is the one to which the parallel start relaxed. The list leaves out further states, from +1.4 up.", "Band gap (BLYP): none, so it is a metal. The density of states at the Fermi level, averaged over about 0.1 eV, is 0.44 per eV per atom."]}, "run_times": {"this_calculation": ["BLYP single point, 13 runs (spin-polarised): from 3 s (3 atoms, 200 k-points) to 10 s (6 atoms, 2,304 k-points) on 4 vCPUs (AMD EPYC), summing to 71 s.", "BLYP relaxation (3 atoms, 800 k-points, spin-polarised, 6 steps): 7 s on 4 vCPUs (AMD EPYC).", "BLYP relaxation, 2 runs (3 atoms, spin-polarised, 6 steps): 7 s (17×17×17 k-mesh) and 8 s (4,608 k-points) on 16 vCPUs (AMD EPYC).", "BLYP single point with band energies (6 atoms, 2,304 k-points, bands at 233 k-points, spin-polarised): 7 s on 16 vCPUs (AMD EPYC).", "Together these used 11 vCPU-minutes."]}}